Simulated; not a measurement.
{"formula": "PdAu2O4", "space_group": "P4/ncc", "property": "Mössbauer parameters", "of": {"nucleus": "197Au"}, "method": {"name": "r²SCAN", "program": "dft", "known_error": "Those of linear gold(I) were 11 to 38% too small, and those of square-planar gold(III) up to 1.9 mm/s off, most of all where the measured one is near zero."}, "notes": ["Spin–orbit coupling is left out, which can move the gradients at and beside Au. In our tests it moved some heavy elements' by next to nothing, and Bi's in Bi₂Se₃ by over half."], "values": {"sites": {"Au": {"isomer_shift_mm_per_s": null, "quadrupole_splitting_mm_per_s": 0.89, "Vzz_1e21_V_per_m2": 8.13, "asymmetry": 0.45, "Vzz_axis": "at right angles to c"}}}, "structure": {"origin_choice": 2, "cell": {"a": 8.043, "c": 5.557}, "sites": [["Pd", "4c", 0.25, 0.25, 0.0083], ["Au", "8f", 0.1203, 0.8797, 0.25], ["O", "16g", 0.0037, 0.2268, 0.025]], "relaxed_in": "r²SCAN", "starting_structure": "a guess, made by putting other elements into another crystal's structure, and relaxing or resizing it with learned potentials"}, "ground_state": {"method": "r²SCAN", "program": "dft", "energy_above_hull_meV_per_atom": 0, "magnetic_order": "none"}, "notes_on_the_results": {"notes": ["The parameters are for atoms at rest. Velocities are for the γ ray of 77.3 keV. The splitting has the sign of eQVzz, for the ground level's tabulated quadrupole moment Q of +547 mb (Stone, IAEA, INDC(NDS)-0833, 2021).", "At Au the isomer shift comes out as +0.28 mm/s.", "By Löwdin's projections in the DFT code, Au's d orbitals hold 9.03 electrons, and dxy + dx²−y² − (dxz + dyz)/2 − dz² is −0.64, with z along the axis of Vzz. These counts move charge from anions to cations, so they compare only between sites with like neighbours, and to about 0.03 electron. A positive imbalance makes Vzz more positive, but uneven p orbitals, which aren't counted, often outweigh it.", "The isomer shift is against a source in Pt, from the density at the nucleus by a straight line that is fitted to the measured shifts of 12 sites. It misses those by nearly a fifth of their range, so the shift isn't given as a value."]}, "run_times": {"this_property": ["r²SCAN single point with electric field gradients (28 atoms, 300 k-points): 37 s on 4 vCPUs (Intel Xeon).", "r²SCAN single point with electric field gradients on a coarser k-mesh as a check (28 atoms, 144 k-points): 40 s on 4 vCPUs (Intel Xeon).", "r²SCAN single point (28 atoms, 250 k-points): 19 s on 16 vCPUs (AMD EPYC).", "Together these used 10 vCPU-minutes."]}}